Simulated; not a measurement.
{"formula": "CsAgBrCl", "space_group": "P4/nmm", "property": "refractive index and optical absorption", "method": {"name": "r²SCAN+rVV10 by independent particles, moved to HSE06's gap, without excitons, local fields, phonons or spin–orbit coupling", "program": "dft", "known_error": "In our tests on 54 crystals with direct gaps over 1.2 eV, it missed the refractive index measured below the gap by 3% on average, while Abbe numbers were about a quarter too high, and absorption near the edge was often only half the measured."}, "notes": ["The onsets share the error of HSE06's gap. In our tests on 80 compounds of Cu or Ag, HSE06 missed the measured gap by 0.35 eV on average, and was usually too narrow.", "The remaining notes are on the crystal's structure and ground state.", "r²SCAN+rVV10 puts Cu's and Ag's filled d levels too high, so such a compound's gap is typically 1 to 2 eV too narrow, and can close."], "structure": {"origin_choice": 2, "cell": {"a": 5.183, "c": 9.86}, "sites": [["Cs", "2c", 0.25, 0.25, 0.2969], ["Ag", "2c", 0.25, 0.25, 0.8927], ["Br", "2a", 0.75, 0.25, 0], ["Cl", "2c", 0.25, 0.25, 0.6392]], "relaxed_in": "r²SCAN+rVV10", "starting_structure": "a calculated one, made by putting other elements into a structure from the Materials Project or the Crystallography Open Database and relaxing it with the learned potential PET-OMat"}, "values": {"refractive_index_at_long_wavelengths": 1.8, "electronic_permittivity": 3.24, "refractive_index_at_589_nm": 1.84, "refractive_index_at_589_nm_by_polarisation": {"across c": 1.85, "along c": 1.82}, "birefringence_at_long_wavelengths": 0.022, "birefringence_at_589_nm": 0.029, "abbe_number": 28, "onset_of_direct_absorption_at_1_per_μm_eV": 4.07, "onset_above_band_gap_eV": 0.91, "onset_of_direct_absorption_at_10_per_μm_eV": 4.68, "direct_absorption_at_589_nm_per_μm": 0, "efficiency_of_an_ideal_solar_cell_0.5_μm_thick_by_direct_absorption_percent": 0.0}, "ground_state": {"method": "r²SCAN+rVV10", "program": "dft", "energy_above_hull_meV_per_atom": 16, "magnetic_order": "none"}, "notes_on_the_results": {"notes": ["Every transition is moved up by 0.85 eV, which makes the least direct gap 3.86 eV, as in HSE06. The band gap in HSE06 is 3.16 eV, and without phonons nothing is absorbed between the two.", "The transition across r²SCAN+rVV10's least direct gap, at Γ, is weak: its Kane energy 2|p|²/m is 0.88 eV, as a mean over polarisations (0.00 across c and 2.6 along c). The first transition at that point whose mean Kane energy is 1 eV or more lies 0.33 eV higher.", "Some polarisation reaches 1 per μm at 3.90 eV, and at 4.09 eV all of them do, a spread of 0.19 eV. By axis, it is first reached at 4.09 eV across c and 3.90 eV along c.", "Up to 11 eV, the mean ε₂, smoothed by 0.1 eV, has peaks of 4.6 at 8.0 eV and 4.0 at 9.2 eV.", "Sunlight (AM1.5G) offers 1.2 mA/cm² above the band gap of 3.16 eV, of which a film 500 nm thick on a mirror, with no reflection at its front, absorbs 0.0 by direct transitions. With only the radiative loss of a perfect absorber with that gap, a film's efficiency would be 0.0%. With so indirect a gap a real film also absorbs with a phonon's help, as silicon does, and could be far more efficient."]}, "run_times": {"this_property": ["HSE06 single point with band energies (8 atoms, 75 k-points, bands at 3 k-points): 28 s on 16 vCPUs (Intel Xeon).", "r²SCAN+rVV10 single point with independent-particle optics (8 atoms, 64 k-points, 88 bands, k·p interpolation between the k-points): 18 s on 4 vCPUs (AMD EPYC).", "r²SCAN+rVV10 single point with independent-particle optics (8 atoms, 64 k-points, 1 k-point for the optics, 20 empty bands): 11 s on 4 vCPUs (AMD EPYC).", "Together these used 9.4 vCPU-minutes."]}}